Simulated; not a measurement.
{"formula": "HfNiBC", "space_group": "P4/nmm", "property": "plasma frequency and Fermi velocity", "method": {"name": "r²SCAN", "program": "The DFT code and BoltzTraP2 26.3.1", "known_error": "In our tests on 28 metals, its plasma frequencies missed the measured ones by 13% in the median and were mostly too high, most of all in the magnets Fe and FeSn, at 1.7 and 2.6 times the measured."}, "notes": ["BoltzTraP2 interpolated the bands from 228 irreducible k-points. The sums over the Fermi surface are at 300 K, without spin–orbit coupling. The plasma frequency is Drude's, unscreened. All electrons are taken to have one mean free path λ, which isn't calculated. Correlations that make electrons heavier are left out."], "structure": {"origin_choice": 2, "cell": {"a": 3.342, "c": 7.454}, "sites": [["Hf", "2c", 0.25, 0.25, 0.3422], ["Ni", "2a", 0.75, 0.25, 0], ["B", "2c", 0.25, 0.25, 0.8388], ["C", "2c", 0.25, 0.25, 0.6346]], "relaxed_in": "r²SCAN", "starting_structure": "a calculated one from the Alexandria database"}, "values": {"plasma_frequency_eV": 4.77, "rms_fermi_velocity_1e5_m_per_s": 4.17, "resistivity_times_mean_free_path_1e-16_ohm_m2": 10.1, "lowest_plasma_frequency_eV": 4.1, "highest_plasma_frequency_eV": 5.87, "resistivity_times_mean_free_path_along_best_axis_1e-16_ohm_m2": 7.18, "resistivity_times_mean_free_path_along_worst_axis_1e-16_ohm_m2": 12.6}, "ground_state": {"method": "r²SCAN", "program": "dft", "energy_above_hull_meV_per_atom": 32, "magnetic_order": "none"}, "notes_on_the_results": {"notes": ["The plasma frequency is 4.10 eV in the ab plane and 5.87 along c, with a root mean square of 4.77. On their own k-mesh, these sums have 0.52 states per eV and atom at the Fermi level.", "The resistivity times λ is 12.6 × 10⁻¹⁶ Ω m² in the ab plane and 7.18 along c, with a harmonic mean of 10.1."]}, "run_times": {"this_property": ["r²SCAN single point with band energies, 2 runs (8 atoms, 576 k-points): 12 s (bands at 105 k-points) and 34 s (bands at 228 k-points) on 4 vCPUs (AMD EPYC).", "r²SCAN single point with band energies (8 atoms, 576 k-points, bands at 320 k-points): 10 s on 16 vCPUs (AMD EPYC).", "BoltzTraP2, band interpolation and Boltzmann transport, 2 runs (8 atoms, 4 bands): 7 s (105 irreducible k-points) and 7 s (228 irreducible k-points) on 4 vCPUs (AMD EPYC).", "Together these used 6.7 vCPU-minutes."]}}